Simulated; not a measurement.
{"series": "Selective deposition: Hf(NMe₂)₄ [tetrakis(dimethylamido)hafnium], after EtOH [ethanol], on two surfaces. The first is each member in turn, and the second is amorphous HfO₂ with 6.7 OH per nm²", "what_changes": "the first surface", "about": "These values are gathered from the members' own records, and the series may have further members that aren't given here. A pair of members is compared in the methods that have both. The methods disagree on it if two put it in opposite orders, each by more than any stated margin, and it's otherwise too close to tell if one is within that margin. Signs are counted likewise. A percentage is null where the mean size is within the margin. Agreement between methods doesn't show that they're right.", "quantities": [{"quantity": "the inhibitor's binding energy on the first clean surface less that on the second, in eV, which is negative where the first binds it more strongly", "methods_and_checks": ["Plane-wave PAW DFT, on periodic slabs. Learned potentials quenched any glass and proposed the poses and paths, and r²SCAN+rVV10 refined the lowest, so it gives the structures, bond lengths and charges. The other functionals' energies are single points on those structures, with hybrids only where the slab has a gap. A lower pose or path may exist, and only a few sorts of first reaction were searched. This method's transition states missed our check against measurements: r²SCAN+rVV10 put 18 of 19, mostly of small molecules on silicon and metals, lower against the gas than experiments do, and was off by 0.38 eV on average (76% of their mean size, or 3.7 decades in a rate at 250 °C), and rev-vdW-DF2 by 0.30 eV (59%). A second check judged r²SCAN+rVV10's mean errors by pass marks that we fixed beforehand. Its measurements are mostly of small molecules, and its desorptions mostly of weakly bound ones, near 200 K. The 55 free-energy barriers to desorption from metals were 22% off, mostly too high, which passes, but is no better than guessing one value for all (rev-vdW-DF2 was 30% off, mostly too low, and misses). Without Au and Ag r²SCAN+rVV10's error is 32%, which would miss. The 31 on bare oxides and graphite were 18% off, which passes (rev-vdW-DF2 was 29% off, and misses). The 20 prefactors of desorption were 1.5 decades off, mostly too high, which only just passes, but is no better than guessing one value for all. The 16 free-energy barriers to a first reaction on metals were 26% off, mostly too low, which misses (rev-vdW-DF2 was 26% off, mostly too low, and misses). The 14 free-energy barriers to a layer's decomposition on metals were 51% off, mostly too high, which misses, and is no better than guessing one value for all (rev-vdW-DF2 was 50% off, and misses). The worst was four times too high, in a perfect layer that left its fragments no free site, and 3 more layers gave no value. The 10 chances that a precursor reacts at a collision were 4.2 decades off, too high in 8, which misses, and is no better than guessing one value for all (rev-vdW-DF2 was 4.0 decades off, too high in 8, and misses). About half of those references are our estimates from the dose that saturates a face, whereas the calculation is for its best site. The 12 chances that H₂ or CH₄ reacts at a collision with a metal were 1.6 decades off, too high in 12, which passes (rev-vdW-DF2 was 1.0 decades off, too high in 10, and passes). The 43 full layers' densities were 27% off, which misses. On metals the outcome was right for 42 of 43 molecules that react on heating, and 18 of 27 that leave whole, which misses. Another 5 of its slowest cases hadn't ended. No rate was checked for a precursor of Mo, Ru or Hf, on a native oxide, or for any precursor on a layer. These are calculated steps on ideal slabs, and no forecast of whether or where a film grows, even where the methods agree. A rule that we built on such steps called 22 of 50 published cases of selective deposition rightly (44%), where always saying “no selectivity” gets 25."], "members": [{"member": "Cu₂O(100) with 5.6 bridging OH per nm² (a model of copper's native oxide)", "r²SCAN+rVV10": 0.43, "rev-vdW-DF2": 0.37, "optB88-vdW": 0.44, "HSE06-D3(BJ)": 0.42}, {"member": "TiN(111), with a full layer of O in the places of the next N, and H on one O in three", "note": "Our oxidised TiN ends in a closed, ordered layer, in which each O is bonded to three Ti, with no terminal OH or open Ti. In r²SCAN+rVV10 at 250 °C, eight inhibitors reacted 3 to 26 decades more slowly on it than on our amorphous TiO₂, so a real, disordered oxide on TiN may be far more reactive.", "r²SCAN+rVV10": 0.41, "rev-vdW-DF2": 0.3, "optB88-vdW": 0.36}, {"member": "a disordered RuO₂ layer on Ru(0001), with 3.8 OH per nm² (a model of ruthenium's native oxide)", "r²SCAN+rVV10": -0.35, "rev-vdW-DF2": -0.24, "optB88-vdW": -0.21}, {"member": "amorphous MoO₃ with 4.1 OH per nm² (a model of molybdenum's native oxide)", "note": "Its binding on oxidised Mo has these doubts. D3's coefficients for Mo switch near these structures, by a step of about 0.17 eV for each such atom, so HSE06-D3(BJ)'s values are less sure.", "r²SCAN+rVV10": 0.04, "rev-vdW-DF2": -0.06, "optB88-vdW": -0.01, "HSE06-D3(BJ)": 0.1, "ωB97M-V": 0.19}, {"member": "amorphous WO₃ with 4.1 OH per nm² (a model of tungsten's native oxide)", "note": "Its binding on oxidised W has these doubts. D3's coefficients for W switch near these structures, by a step of about 0.12 eV for each such atom, so HSE06-D3(BJ)'s values are less sure.", "r²SCAN+rVV10": 0.19, "rev-vdW-DF2": 0.15, "optB88-vdW": 0.19, "HSE06-D3(BJ)": 0.3, "ωB97M-V": 0.33}, {"member": "bare C54-TiSi₂(001)", "r²SCAN+rVV10": -0.04, "rev-vdW-DF2": -0.11, "optB88-vdW": 0.0}, {"member": "bare Co(0001)", "r²SCAN+rVV10": 0.43, "rev-vdW-DF2": 0.42, "optB88-vdW": 0.51}, {"member": "bare Mo(110)", "r²SCAN+rVV10": 0.12, "rev-vdW-DF2": 0.12, "optB88-vdW": 0.24}, {"member": "bare Pt(111)", "note": "Its binding on Pt(111) has these doubts. The program warned of the electronic state or energy of the bound molecule (unconfirmed nonmagnetic state).", "r²SCAN+rVV10": 0.37, "rev-vdW-DF2": 0.4, "optB88-vdW": 0.5}, {"member": "bare Ru(0001)", "r²SCAN+rVV10": 0.2, "rev-vdW-DF2": 0.23, "optB88-vdW": 0.34}, {"member": "bare TiN(100)", "r²SCAN+rVV10": 0.3, "rev-vdW-DF2": 0.27, "optB88-vdW": 0.34}, {"member": "bare W(110)", "r²SCAN+rVV10": 0.07, "rev-vdW-DF2": 0.08, "optB88-vdW": 0.2}, {"member": "bare cubic TaN(100), distorted", "note": "Its binding on TaN(100) has these doubts. The single point of the bound molecule has a force of 0.10 eV/Å, where the run that made its structure had 0.02. That run had no spin, and the single point has moments. Our TaN(100) has only three planes, which may be too few. ", "r²SCAN+rVV10": -0.09, "rev-vdW-DF2": -0.05, "optB88-vdW": 0.01}, {"member": "wurtzite CoO(0001) with 5.7 bridging OH per nm² (a model of cobalt's native oxide)", "note": "Its binding on oxidised Co has these doubts. The face has rearranged under the bound molecule, in that 1 of its Co–O bonds parted. The binding includes that, and no barrier to it was searched for. On the cobalt oxide, rev-vdW-DF2 and optB88-vdW nearly close the slab's gap (to 0.1 and 0.2 eV, against 0.9 in r²SCAN+rVV10 and 2.6 in HSE06-D3(BJ)), so their values there deserve less trust. For two layers' loss by heat they put the products 0.4 to 1.1 eV (18 to 36%) below r²SCAN+rVV10's, where HSE06-D3(BJ) put them 0.3 eV above.", "r²SCAN+rVV10": 0.05, "rev-vdW-DF2": -0.04, "optB88-vdW": 0.02, "HSE06-D3(BJ)": 0.04}], "agreement": {"margin": 0.05, "all methods": {"on_each_member's_sign": {"agree": 10, "disagree": 1, "too_close_to_tell": 3}, "on_each_pair's_order": {"agree": 70, "disagree": 1, "too_close_to_tell": 20}}, "rev-vdW-DF2 against r²SCAN+rVV10": {"on_each_member's_sign": {"agree": 10, "disagree": 0, "too_close_to_tell": 4}, "on_each_pair's_order": {"agree": 73, "disagree": 0, "too_close_to_tell": 18}, "mean_difference": -0.0207, "mean_absolute_difference_as_percent_of_the_mean_size": 23.6, "mean_absolute_difference_in_changes_between_members_as_percent_of_their_mean_size": 27.9}, "optB88-vdW against r²SCAN+rVV10": {"on_each_member's_sign": {"agree": 10, "disagree": 0, "too_close_to_tell": 4}, "on_each_pair's_order": {"agree": 70, "disagree": 1, "too_close_to_tell": 20}, "mean_difference": 0.0571, "mean_absolute_difference_as_percent_of_the_mean_size": 34.3, "mean_absolute_difference_in_changes_between_members_as_percent_of_their_mean_size": 32.1}, "HSE06-D3(BJ) against r²SCAN+rVV10": {"on_each_member's_sign": {"agree": 2, "disagree": 0, "too_close_to_tell": 2}, "on_each_pair's_order": {"agree": 5, "disagree": 0, "too_close_to_tell": 1}, "mean_difference": 0.0375, "mean_absolute_difference_as_percent_of_the_mean_size": 26.8, "mean_absolute_difference_in_changes_between_members_as_percent_of_their_mean_size": 32.8}, "ωB97M-V against r²SCAN+rVV10": {"on_each_member's_sign": {"agree": 1, "disagree": 0, "too_close_to_tell": 1}, "on_each_pair's_order": {"agree": 1, "disagree": 0}, "mean_difference": 0.145, "mean_absolute_difference_as_percent_of_the_mean_size": 126.1, "mean_absolute_difference_in_changes_between_members_as_percent_of_their_mean_size": 6.7}}}]}